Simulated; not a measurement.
{"formula": "Ba3Cr2O6", "space_group": "R-3c", "property": "orbital make-up of the electronic states", "method": {"name": "r²SCAN+U (U = 1 eV on Cr), with Löwdin's projections of the states", "program": "our DFT code", "known_error": "In our tests on eleven compounds of Cr to Ni, VASP's U, which acts on other orbitals than our DFT code's, gave the d states 1 to 9 points more of the valence edge, in one made the lowest empty state another band's, and moved the d states' centre up by up to 0.4 eV and the anion's p down by up to 0.6 in the five where those were compared, while another choice of orbitals often changes a share by 10 to 60% of itself."}, "notes": ["Our DFT code projects the states on free atoms' orbitals, made orthogonal by Löwdin's method, and our own script averages over energy, so counts and shares are approximate.", "A shell's centre is the mean energy of the middle 80% of its filled states, over all its element's atoms, and its marks are the means around their 10% and 90% points. Its count includes its share of the bonds, so a formally empty shell has one too.", "What a shell has below the lowest energy that is counted, as in the 2s bands of N, O and F, is left out, so its count can be short.", "Energies are from the valence-band top, and states are counted down to −12 eV, or −17 for Ba 5p. A shell may have gaps between its marks, so its centre is a mean and needn't be a level. Weight in a distant band can pull a mark far out, and the centre too.", "The U lowers the filled states of the shell that it acts on and raises the empty ones, so these figures depend on its size.", "The shares of the highest filled and the lowest empty state are means over any states that are degenerate with them. Those within 0.3 eV can differ, since a flatter band nearby can outweigh that state.", "The rest of the states lies in shells that aren't named, such as most elements' outer s, or in no orbital, as between the atoms. Most metals' empty p shells aren't projected on, so their neighbours' counts and shares take in part of that weight.", "The empty d shell of Ba is projected on for the shares, and not for the counts.", "The d shell of Ba is wide enough to take in part of the neighbours' states, so its weight in the filled states can be too high.", "These states are calculated without spin–orbit coupling, which would split Ba 5p.", "The remaining notes are on the crystal's structure and ground state.", "In our tests on oxides, the gap in r²SCAN with a U missed measured ones by 0.5 eV on average, and was about as often too wide as too narrow.", "r²SCAN+U can choose the wrong magnetic order, or give one to a crystal that really has none."], "values": {"filled_shells": {"Ba 5p": {"electrons_per_atom": 5.8, "centre_eV": -11.64, "lower_mark_eV": -12.3, "upper_mark_eV": -10.3}, "Cr 3d": {"electrons_per_atom": 4.1, "centre_eV": -2.06, "lower_mark_eV": -4.3, "upper_mark_eV": -0.1}, "O 2p": {"electrons_per_atom": 5.2, "centre_eV": -2.65, "lower_mark_eV": -4.2, "upper_mark_eV": -1.0}}, "shares_within_0.3_eV_of_the_valence_band_top_percent": {"Cr 3d": 57, "O 2p": 36, "Ba 5d": 3, "the rest": 4}, "shares_within_0.3_eV_of_the_conduction_band_bottom_percent": {"Cr 3d": 66, "O 2p": 19, "Ba 5d": 8, "the rest": 7}, "shares_of_the_highest_filled_state_percent": {"Cr 3d": 60, "O 2p": 36, "Ba 5d": 1, "the rest": 3}, "shares_of_the_lowest_empty_state_percent": {"Cr 3d": 65, "O 2p": 15, "Ba 5d": 11, "the rest": 9}}, "structure": {"cell": {"a": 10.179, "c": 10.856}, "sites": [["Ba", "18e", 0.3667, 0, 0.25], ["Cr", "6a", 0, 0, 0.25], ["Cr", "6b", 0, 0, 0], ["O", "36f", 0.0297, 0.1625, 0.3798]], "relaxed_in": "r²SCAN+U (U = 1 eV on Cr)", "starting_structure": "a guess, made by putting other elements into another crystal's structure, and relaxing or resizing it with learned potentials"}, "ground_state": {"method": "r²SCAN+U", "program": "our DFT code", "energy_above_hull_meV_per_atom": 0, "magnetic_order": "ferrimagnetic"}, "notes_on_the_results": {"notes": ["The highest energy at which Ba 5p holds most of the states is −11.03 eV, and the next band begins 5.75 eV above that."]}, "run_times": {"this_property": ["Our DFT code, r²SCAN+U single point with density of states, 2 runs (22 atoms, 4×4×4 k-mesh, 8×8×8 k-mesh for the density of states, spin-polarised): 46 to 69 s each on 16 vCPUs (AMD EPYC).", "Of these, the runs added for the analysis of the shells (methods run: r²SCAN+U) used 12 vCPU-minutes.", "Of these, the runs added for the analysis of the band edges (methods run: r²SCAN+U) used 18 vCPU-minutes.", "A calculation may also rest on runs that weren't added for it."]}}